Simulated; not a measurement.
{"material": "amorphous In₂O₃ on Si", "family": "amorphous insulators on silicon, germanium and other cubic channels", "design": {"channel": "Si", "host": "In", "guest": null, "share": 0.2, "nitrogen": 0}, "what": "one periodic stack of amorphous In₂O₃ and Si(001), with two interfaces", "formula": "In52O94Si88", "method": "A stack is periodic, with two abrupt interfaces on Si(001), and has no native oxide, interlayer, hydrogen or fixed charge. The insulator has just enough extra anions to take the electrons of the faces' cut bonds. The insulator was melted and quenched between the faces by the learned potential PET-MAD, with every mass set to 25 u, under restraints that keep the channel whole, its back bonds free of anions, the anions apart and the film unpolarised. Then r²SCAN relaxed it for up to about eight steps at one k-point, with the channel's inner planes held, and lined up the two sides by the potentials at their atoms. The insulator's edges are medians over 6 cells of the glass alone, which PET-MAD quenched and r²SCAN relaxed. They are from PBE0 with 1/ε∞ of exact exchange, in one snapshot of PET-MAD's zero-point and 300 K vibrations. The channel's edges are HSE06's at r²SCAN's lattice, with the valence edge raised as spin–orbit coupling raises r²SCAN's. The code is our DFT code, but for the channel's lattice and spin–orbit shift and the glass's ε∞, which are VASP's.", "check_against_measurements": {"summary": "This method failed its check, against internal photoemission from one group on 12 channels and photoemission from seven groups on silicon. Between channels, a change in the insulator's conduction edge over the channel's valence edge was 0.68 eV off (root mean square), where 0.5 was allowed and predicting no change gives 0.70. A change of insulator was 0.69 eV off for electrons, against 0.64, and 0.87 for holes, against 0.92. Without silica, both were about twice as far off as predicting no change. Against internal photoemission, the conduction edges of insulators other than silica lay 0.5 eV too low on silicon, on average, and 0.5 eV too high on germanium. Barriers for holes were 0.7 eV too high on average, and Al₂O₃'s and HfO₂'s on silicon 0.9 to 2.3 eV too high. Nine of the alloy channels weren't compared, SiGe among them. The channel's gap, which the barrier for electrons subtracts, is unchecked, as are the density, the permittivity and the bonds.", "properties": {}}, "caveats": ["The potential feels no long-range field, and it sets where the ions near the interface end up, and so the interface's dipole. Melting eight pairs again in r²SCAN moved their mean barriers by up to 0.7 eV, and the standard errors leave that out.", "A stack has a gap if r²SCAN gives it over 0.3 eV at its one k-point. The others are averaged in, and the mean is unsound if they are the majority.", "By our own rule, a cell is partly crystallised if its cations' strongest Bragg peak is over half a perfect crystal's. Glassy ones have 0.15 to 0.4 of it, and some lie between.", "The hybrid's gaps of these glasses can miss those of real films by about 2 eV either way. Silica's is 9.9 eV against a measured 8.9 (Afanas'ev and Stesmans, 2000)."], "this_stack": {"electron_barrier_ev": null, "hole_barrier_ev": null, "r2scan_gap_at_one_k_point_ev": 0.119}, "mean_of_all_stacks": {"electron_barrier_ev": null, "hole_barrier_ev": null, "percent_with_a_gap": 20.0}, "partly_crystallised": false, "strongest_bragg_peak_of_the_cations": 0.292, "mean_atom_of_the_channel_faces": {"bonds_to_insulator_anions": 2.062, "bonds_to_insulator_cations": 0.0, "bonds_along_the_face": 0.0, "share_with_under_four_bonds": 0.0}, "largest_force_left_ev_angstrom": 0.134, "quench_ps": 13.8, "structure_from_learned_potential": {"lattice_angstrom": [[10.88, 0.0, 0.0], [0.0, 10.88, 0.0], [0.0, 0.0, 33.165]], "sites_fractional": [["Si", 0.0039, 0.0156, 0.4125], ["Si", 0.2313, 0.209, 0.4124], ["Si", 0.0212, 0.5132, 0.4103], ["Si", 0.216, 0.732, 0.4132], ["Si", 0.5229, 0.0121, 0.4032], ["Si", 0.7164, 0.2345, 0.4117], ["Si", 0.4845, 0.5261, 0.4202], ["Si", 0.789, 0.776, 0.4147], ["Si", 0.1363, 0.3721, 0.3721], ["Si", 0.378, 0.124, 0.367], ["Si", 0.1188, 0.878, 0.3707], ["Si", 0.3712, 0.6358, 0.3715], ["Si", 0.6147, 0.3917, 0.3751], ["Si", 0.8689, 0.1317, 0.371], ["Si", 0.639, 0.868, 0.3696], ["Si", 0.8782, 0.6244, 0.371], ["Si", 0.001, 0.2534, 0.3301], ["Si", 0.2487, 0.9968, 0.3284], ["Si", 0.9993, 0.7507, 0.3286], ["Si", 0.2543, 0.5014, 0.3297], ["Si", 0.5018, 0.2591, 0.3296], ["Si", 0.7539, 0.0018, 0.3283], ["Si", 0.5017, 0.7515, 0.3293], ["Si", 0.7475, 0.501, 0.3307], ["Si", 0.125, 0.125, 0.287], ["Si", 0.375, 0.375, 0.287], ["Si", 0.125, 0.625, 0.287], ["Si", 0.375, 0.875, 0.287], ["Si", 0.625, 0.125, 0.287], ["Si", 0.875, 0.375, 0.287], ["Si", 0.625, 0.625, 0.287], ["Si", 0.875, 0.875, 0.287], ["Si", 0.0, 0.0, 0.246], ["Si", 0.25, 0.25, 0.246], ["Si", 0.0, 0.5, 0.246], ["Si", 0.25, 0.75, 0.246], ["Si", 0.5, 0.0, 0.246], ["Si", 0.75, 0.25, 0.246], ["Si", 0.5, 0.5, 0.246], ["Si", 0.75, 0.75, 0.246], ["Si", 0.125, 0.375, 0.205], ["Si", 0.375, 0.125, 0.205], ["Si", 0.125, 0.875, 0.205], ["Si", 0.375, 0.625, 0.205], ["Si", 0.625, 0.375, 0.205], ["Si", 0.875, 0.125, 0.205], ["Si", 0.625, 0.875, 0.205], ["Si", 0.875, 0.625, 0.205], ["Si", 0.0, 0.25, 0.164], ["Si", 0.25, 0.0, 0.164], ["Si", 0.0, 0.75, 0.164], ["Si", 0.25, 0.5, 0.164], ["Si", 0.5, 0.25, 0.164], ["Si", 0.75, 0.0, 0.164], ["Si", 0.5, 0.75, 0.164], ["Si", 0.75, 0.5, 0.164], ["Si", 0.125, 0.125, 0.123], ["Si", 0.375, 0.375, 0.123], ["Si", 0.125, 0.625, 0.123], ["Si", 0.375, 0.875, 0.123], ["Si", 0.625, 0.125, 0.123], ["Si", 0.875, 0.375, 0.123], ["Si", 0.625, 0.625, 0.123], ["Si", 0.875, 0.875, 0.123], ["Si", 0.999, 0.0016, 0.0798], ["Si", 0.2503, 0.2512, 0.0813], ["Si", 0.9968, 0.5047, 0.0812], ["Si", 0.2538, 0.7486, 0.0827], ["Si", 0.5007, 0.0013, 0.0817], ["Si", 0.751, 0.2477, 0.0795], ["Si", 0.5021, 0.4979, 0.0799], ["Si", 0.7518, 0.7504, 0.0801], ["Si", 0.1311, 0.3848, 0.0421], ["Si", 0.3737, 0.125, 0.0402], ["Si", 0.1284, 0.871, 0.0419], ["Si", 0.3807, 0.6303, 0.0399], ["Si", 0.6213, 0.369, 0.0368], ["Si", 0.8832, 0.1302, 0.0353], ["Si", 0.632, 0.8831, 0.0399], ["Si", 0.8737, 0.6275, 0.0363], ["Si", 0.9969, 0.2849, 0.9975], ["Si", 0.2691, 0.9776, 0.0005], ["Si", 0.0302, 0.7333, 0.9974], ["Si", 0.2383, 0.5246, 0.9989], ["Si", 0.5098, 0.2208, 0.9939], ["Si", 0.7348, 0.0247, 0.9945], ["Si", 0.4873, 0.7776, 0.9994], ["Si", 0.7669, 0.4749, 0.996], ["O", 0.3492, 0.8926, 0.7509], ["O", 0.9515, 0.2213, 0.7562], ["O", 0.5805, 0.5198, 0.5534], ["In", 0.1569, 0.4246, 0.5794], ["O", 0.3669, 0.5894, 0.872], ["In", 0.7227, 0.3877, 0.9019], ["O", 0.4872, 0.1075, 0.8006], ["In", 0.9058, 0.8776, 0.4883], ["O", 0.3162, 0.0328, 0.6384], ["O", 0.2601, 0.1894, 0.4619], ["In", 0.7116, 0.7766, 0.6347], ["O", 0.3837, 0.438, 0.441], ["In", 0.1846, 0.7613, 0.7454], ["O", 0.8913, 0.8876, 0.4224], ["O", 0.2751, 0.9571, 0.8816], ["O", 0.5484, 0.6223, 0.4536], ["O", 0.1006, 0.0926, 0.6911], ["In", 0.8308, 0.2408, 0.7082], ["O", 0.309, 0.4674, 0.9617], ["O", 0.1506, 0.0514, 0.8113], ["O", 0.6786, 0.2668, 0.7475], ["O", 0.1315, 0.625, 0.9857], ["O", 0.6218, 0.1219, 0.9867], ["O", 0.9877, 0.2331, 0.8521], ["In", 0.6194, 0.9772, 0.8235], ["In", 0.4214, 0.6134, 0.573], ["In", 0.6796, 0.9313, 0.7117], ["In", 0.3024, 0.436, 0.7633], ["In", 0.4419, 0.7896, 0.4809], ["In", 0.1442, 0.1223, 0.63], ["O", 0.1529, 0.5124, 0.7989], ["In", 0.4294, 0.096, 0.4885], ["In", 0.6762, 0.624, 0.5083], ["In", 0.3789, 0.9387, 0.6884], ["O", 0.8235, 0.4468, 0.7924], ["In", 0.9038, 0.6103, 0.6877], ["O", 0.0095, 0.0301, 0.4641], ["In", 0.7591, 0.1596, 0.5045], ["In", 0.3572, 0.4158, 0.9054], ["O", 0.0601, 0.8859, 0.633], ["O", 0.6119, 0.1254, 0.4188], ["O", 0.5616, 0.0106, 0.888], ["O", 0.0313, 0.6422, 0.7332], ["O", 0.3656, 0.3248, 0.7113], ["O", 0.0427, 0.8491, 0.5303], ["In", 0.8579, 0.0944, 0.8841], ["In", 0.8955, 0.6845, 0.8813], ["O", 0.5428, 0.8092, 0.6788], ["O", 0.6349, 0.8791, 0.7675], ["O", 0.7704, 0.7491, 0.4641], ["In", 0.5179, 0.2735, 0.837], ["In", 0.3111, 0.9367, 0.8198], ["O", 0.7042, 0.4995, 0.9533], ["In", 0.0014, 0.9024, 0.8147], ["In", 0.9517, 0.4143, 0.5079], ["In", 0.6551, 0.4645, 0.7594], ["O", 0.356, 0.2342, 0.8708], ["O", 0.6828, 0.9585, 0.6165], ["O", 0.9356, 0.2261, 0.5221], ["O", 0.5707, 0.7755, 0.5305], ["In", 0.9154, 0.603, 0.5859], ["O", 0.3635, 0.5635, 0.6357], ["In", 0.0048, 0.355, 0.9057], ["In", 0.1159, 0.1227, 0.7522], ["O", 0.9732, 0.9408, 0.8783], ["In", 0.9491, 0.9303, 0.5821], ["O", 0.1865, 0.7856, 0.81], ["O", 0.0863, 0.7056, 0.8912], ["O", 0.8241, 0.9862, 0.5336], ["O", 0.7588, 0.5878, 0.6334], ["O", 0.3518, 0.9355, 0.5163], ["In", 0.1711, 0.7241, 0.6284], ["In", 0.6716, 0.4354, 0.6582], ["O", 0.9599, 0.1024, 0.611], ["O", 0.4536, 0.2744, 0.5086], ["O", 0.9251, 0.7219, 0.8195], ["O", 0.7047, 0.2448, 0.5596], ["O", 0.4763, 0.8299, 0.8304], ["O", 0.025, 0.606, 0.6406], ["In", 0.5964, 0.1272, 0.6343], ["O", 0.1744, 0.4056, 0.8782], ["In", 0.3271, 0.42, 0.4995], ["In", 0.3855, 0.0815, 0.9128], ["O", 0.0474, 0.9156, 0.7489], ["O", 0.8884, 0.3872, 0.9889], ["In", 0.638, 0.8648, 0.9206], ["O", 0.1456, 0.3647, 0.5163], ["In", 0.9742, 0.9404, 0.689], ["O", 0.8495, 0.5659, 0.5252], ["O", 0.0715, 0.264, 0.9562], ["O", 0.5461, 0.4328, 0.8795], ["In", 0.8423, 0.2543, 0.8063], ["In", 0.4293, 0.6477, 0.6878], ["In", 0.1216, 0.8873, 0.9152], ["O", 0.1811, 0.0933, 0.5628], ["O", 0.2576, 0.78, 0.4576], ["O", 0.9614, 0.411, 0.5795], ["O", 0.5454, 0.7431, 0.9562], ["O", 0.8141, 0.446, 0.7045], ["O", 0.8838, 0.4931, 0.8863], ["O", 0.5269, 0.3205, 0.6282], ["O", 0.3486, 0.4277, 0.5661], ["O", 0.2234, 0.0192, 0.9556], ["In", 0.1954, 0.6207, 0.8493], ["In", 0.3552, 0.3719, 0.6516], ["O", 0.4798, 0.3735, 0.7842], ["In", 0.8661, 0.2514, 0.5916], ["O", 0.3455, 0.6277, 0.5133], ["O", 0.8306, 0.7766, 0.5841], ["O", 0.9605, 0.4484, 0.4481], ["O", 0.996, 0.8128, 0.9583], ["In", 0.969, 0.5637, 0.7867], ["O", 0.824, 0.7972, 0.687], ["O", 0.1147, 0.1214, 0.4048], ["O", 0.1907, 0.3116, 0.629], ["O", 0.5028, 0.0847, 0.5788], ["O", 0.6106, 0.0431, 0.4996], ["O", 0.5655, 0.519, 0.7029], ["O", 0.5905, 0.6105, 0.7957], ["O", 0.7556, 0.258, 0.6473], ["O", 0.1193, 0.6157, 0.5684], ["O", 0.8175, 0.0502, 0.6972], ["O", 0.3075, 0.781, 0.5843], ["In", 0.1785, 0.2434, 0.8383], ["O", 0.8079, 0.0349, 0.8243], ["O", 0.2306, 0.2618, 0.7783], ["O", 0.3807, 0.8807, 0.9894], ["O", 0.7027, 0.731, 0.8809], ["O", 0.1163, 0.6233, 0.4244], ["O", 0.7705, 0.9701, 0.9501], ["O", 0.5318, 0.0723, 0.695], ["In", 0.1981, 0.7459, 0.5258], ["In", 0.4879, 0.7548, 0.7722], ["In", 0.1121, 0.1538, 0.5069], ["In", 0.4925, 0.2085, 0.744], ["In", 0.3367, 0.9816, 0.5774], ["O", 0.2669, 0.7729, 0.6825], ["O", 0.3461, 0.6251, 0.7463], ["O", 0.4468, 0.2351, 0.949], ["O", 0.7599, 0.2762, 0.4561], ["In", 0.5483, 0.6289, 0.8572], ["O", 0.7031, 0.2572, 0.8494], ["In", 0.6353, 0.9482, 0.5537], ["O", 0.838, 0.2439, 0.9205], ["O", 0.4545, 0.9509, 0.442], ["In", 0.5312, 0.328, 0.5624]]}, "structure_after_r2scan": {"lattice_angstrom": [[10.88, 0.0, 0.0], [0.0, 10.88, 0.0], [0.0, 0.0, 33.165]], "sites_fractional": [["Si", 0.0011, 0.0088, 0.4138], ["Si", 0.229, 0.2024, 0.413], ["Si", 0.0193, 0.5094, 0.4103], ["Si", 0.2146, 0.7276, 0.4138], ["Si", 0.5214, 0.0074, 0.4038], ["Si", 0.7152, 0.2291, 0.4129], ["Si", 0.4797, 0.517, 0.4204], ["Si", 0.7874, 0.771, 0.4142], ["Si", 0.1359, 0.3684, 0.3727], ["Si", 0.3766, 0.1207, 0.3674], ["Si", 0.1197, 0.8744, 0.3706], ["Si", 0.37, 0.6321, 0.3714], ["Si", 0.6144, 0.387, 0.3752], ["Si", 0.8679, 0.1289, 0.3712], ["Si", 0.6378, 0.8649, 0.3695], ["Si", 0.8767, 0.6209, 0.3706], ["Si", 0.0003, 0.2516, 0.3306], ["Si", 0.2476, 0.9956, 0.3287], ["Si", 0.9982, 0.7488, 0.3291], ["Si", 0.2519, 0.4988, 0.3301], ["Si", 0.5001, 0.2565, 0.3301], ["Si", 0.7527, 0.0002, 0.3287], ["Si", 0.5003, 0.7495, 0.3296], ["Si", 0.7459, 0.4988, 0.3306], ["Si", 0.125, 0.125, 0.287], ["Si", 0.375, 0.375, 0.287], ["Si", 0.125, 0.625, 0.287], ["Si", 0.375, 0.875, 0.287], ["Si", 0.625, 0.125, 0.287], ["Si", 0.875, 0.375, 0.287], ["Si", 0.625, 0.625, 0.287], ["Si", 0.875, 0.875, 0.287], ["Si", 0.0, 0.0, 0.246], ["Si", 0.25, 0.25, 0.246], ["Si", 0.0, 0.5, 0.246], ["Si", 0.25, 0.75, 0.246], ["Si", 0.5, 0.0, 0.246], ["Si", 0.75, 0.25, 0.246], ["Si", 0.5, 0.5, 0.246], ["Si", 0.75, 0.75, 0.246], ["Si", 0.125, 0.375, 0.205], ["Si", 0.375, 0.125, 0.205], ["Si", 0.125, 0.875, 0.205], ["Si", 0.375, 0.625, 0.205], ["Si", 0.625, 0.375, 0.205], ["Si", 0.875, 0.125, 0.205], ["Si", 0.625, 0.875, 0.205], ["Si", 0.875, 0.625, 0.205], ["Si", 0.0, 0.25, 0.164], ["Si", 0.25, 0.0, 0.164], ["Si", 0.0, 0.75, 0.164], ["Si", 0.25, 0.5, 0.164], ["Si", 0.5, 0.25, 0.164], ["Si", 0.75, 0.0, 0.164], ["Si", 0.5, 0.75, 0.164], ["Si", 0.75, 0.5, 0.164], ["Si", 0.125, 0.125, 0.123], ["Si", 0.375, 0.375, 0.123], ["Si", 0.125, 0.625, 0.123], ["Si", 0.375, 0.875, 0.123], ["Si", 0.625, 0.125, 0.123], ["Si", 0.875, 0.375, 0.123], ["Si", 0.625, 0.625, 0.123], ["Si", 0.875, 0.875, 0.123], ["Si", 0.9984, 0.001, 0.0802], ["Si", 0.2497, 0.251, 0.0819], ["Si", 0.9957, 0.5038, 0.0815], ["Si", 0.2537, 0.748, 0.0834], ["Si", 0.5007, 0.0008, 0.0818], ["Si", 0.7495, 0.2465, 0.0794], ["Si", 0.5026, 0.4964, 0.0803], ["Si", 0.7522, 0.7494, 0.0804], ["Si", 0.1278, 0.3813, 0.0427], ["Si", 0.3702, 0.1227, 0.0407], ["Si", 0.1264, 0.8688, 0.0429], ["Si", 0.3787, 0.6273, 0.0411], ["Si", 0.6184, 0.3659, 0.0363], ["Si", 0.8801, 0.1264, 0.0352], ["Si", 0.631, 0.8801, 0.0402], ["Si", 0.8707, 0.6242, 0.0364], ["Si", 0.9937, 0.28, 0.9989], ["Si", 0.2674, 0.9732, 0.002], ["Si", 0.0289, 0.7294, 0.9997], ["Si", 0.2349, 0.5219, 0.0015], ["Si", 0.5058, 0.2157, 0.9947], ["Si", 0.7311, 0.0212, 0.9947], ["Si", 0.4844, 0.7742, 0.0018], ["Si", 0.7653, 0.4703, 0.9965], ["O", 0.3435, 0.8726, 0.7529], ["O", 0.9367, 0.1911, 0.7602], ["O", 0.5738, 0.5053, 0.5528], ["In", 0.1498, 0.4058, 0.5791], ["O", 0.353, 0.5779, 0.8762], ["In", 0.7096, 0.3753, 0.9035], ["O", 0.4702, 0.088, 0.8035], ["In", 0.9018, 0.8665, 0.4886], ["O", 0.3084, 0.0128, 0.6396], ["O", 0.2589, 0.1811, 0.462], ["In", 0.7029, 0.756, 0.6354], ["O", 0.3787, 0.4273, 0.4403], ["In", 0.1813, 0.7392, 0.7464], ["O", 0.8899, 0.8828, 0.4221], ["O", 0.2667, 0.9379, 0.8829], ["O", 0.5441, 0.6118, 0.4537], ["O", 0.086, 0.0784, 0.6922], ["In", 0.8233, 0.2197, 0.7106], ["O", 0.3049, 0.4591, 0.9649], ["O", 0.144, 0.0318, 0.8129], ["O", 0.6648, 0.2494, 0.7472], ["O", 0.1301, 0.6228, 0.9871], ["O", 0.6177, 0.1172, 0.9865], ["O", 0.9793, 0.2137, 0.8554], ["In", 0.6055, 0.9604, 0.8265], ["In", 0.4162, 0.5973, 0.5736], ["In", 0.6722, 0.9093, 0.7134], ["In", 0.291, 0.4165, 0.7636], ["In", 0.4383, 0.7804, 0.4814], ["In", 0.136, 0.1022, 0.6313], ["O", 0.1442, 0.4944, 0.7997], ["In", 0.4283, 0.0866, 0.4887], ["In", 0.6703, 0.6101, 0.5079], ["In", 0.3734, 0.9178, 0.6897], ["O", 0.8166, 0.4239, 0.7919], ["In", 0.8998, 0.589, 0.6873], ["O", 0.0086, 0.0192, 0.4649], ["In", 0.7564, 0.1476, 0.5053], ["In", 0.3448, 0.4008, 0.9091], ["O", 0.0567, 0.8696, 0.634], ["O", 0.6111, 0.1198, 0.4198], ["O", 0.5449, 0.9958, 0.8911], ["O", 0.0267, 0.6211, 0.7335], ["O", 0.3567, 0.3088, 0.7121], ["O", 0.038, 0.8328, 0.5302], ["In", 0.8517, 0.0716, 0.8901], ["In", 0.8816, 0.6676, 0.8807], ["O", 0.5369, 0.7885, 0.6806], ["O", 0.6276, 0.8639, 0.7701], ["O", 0.769, 0.7387, 0.4631], ["In", 0.5014, 0.2577, 0.8399], ["In", 0.3071, 0.9214, 0.821], ["O", 0.7016, 0.4932, 0.9536], ["In", 0.0102, 0.8741, 0.8164], ["In", 0.9447, 0.3988, 0.5073], ["In", 0.6414, 0.442, 0.7637], ["O", 0.3399, 0.2175, 0.8733], ["O", 0.6689, 0.9382, 0.6171], ["O", 0.9325, 0.2112, 0.5218], ["O", 0.5694, 0.7634, 0.5295], ["In", 0.9085, 0.5846, 0.5861], ["O", 0.3536, 0.5478, 0.6367], ["In", 0.9916, 0.3406, 0.9074], ["In", 0.105, 0.1012, 0.7538], ["O", 0.9666, 0.9213, 0.8783], ["In", 0.9453, 0.9123, 0.5826], ["O", 0.1829, 0.7652, 0.8117], ["O", 0.0716, 0.6886, 0.8917], ["O", 0.8194, 0.9707, 0.5345], ["O", 0.7534, 0.5669, 0.6339], ["O", 0.356, 0.9275, 0.5172], ["In", 0.1681, 0.706, 0.6294], ["In", 0.6675, 0.4145, 0.6604], ["O", 0.9528, 0.0847, 0.6111], ["O", 0.4531, 0.2647, 0.5083], ["O", 0.9183, 0.7016, 0.8192], ["O", 0.7016, 0.2357, 0.5592], ["O", 0.4689, 0.8103, 0.8327], ["O", 0.0218, 0.5889, 0.6403], ["In", 0.5875, 0.109, 0.6363], ["O", 0.1628, 0.3933, 0.8798], ["In", 0.3236, 0.4071, 0.4994], ["In", 0.3723, 0.0667, 0.9155], ["O", 0.0444, 0.8935, 0.7496], ["O", 0.8883, 0.3845, 0.9885], ["In", 0.6291, 0.8533, 0.9229], ["O", 0.141, 0.3493, 0.5155], ["In", 0.9663, 0.9194, 0.6901], ["O", 0.8413, 0.5494, 0.5254], ["O", 0.064, 0.2513, 0.9571], ["O", 0.5293, 0.4191, 0.8833], ["In", 0.831, 0.2313, 0.8104], ["In", 0.4252, 0.6258, 0.6893], ["In", 0.1159, 0.8686, 0.9161], ["O", 0.1754, 0.0771, 0.5634], ["O", 0.2552, 0.7735, 0.4583], ["O", 0.9544, 0.3931, 0.5798], ["O", 0.5415, 0.7321, 0.959], ["O", 0.8192, 0.4197, 0.7027], ["O", 0.872, 0.4771, 0.8861], ["O", 0.5193, 0.3055, 0.6295], ["O", 0.3421, 0.4119, 0.5664], ["O", 0.2195, 0.0119, 0.9568], ["In", 0.1828, 0.5972, 0.8517], ["In", 0.3455, 0.3543, 0.652], ["O", 0.4652, 0.3529, 0.7862], ["In", 0.8583, 0.2355, 0.5935], ["O", 0.3418, 0.6136, 0.5133], ["O", 0.8279, 0.7597, 0.5861], ["O", 0.9587, 0.4459, 0.4484], ["O", 0.9932, 0.8088, 0.9604], ["In", 0.96, 0.5419, 0.7862], ["O", 0.8181, 0.7761, 0.6877], ["O", 0.1093, 0.1177, 0.4058], ["O", 0.183, 0.2914, 0.6285], ["O", 0.4962, 0.0755, 0.5798], ["O", 0.6087, 0.0321, 0.5002], ["O", 0.5675, 0.5035, 0.7059], ["O", 0.58, 0.5896, 0.7998], ["O", 0.7465, 0.2341, 0.6486], ["O", 0.1101, 0.5956, 0.5667], ["O", 0.8101, 0.0287, 0.6998], ["O", 0.2989, 0.7656, 0.5839], ["In", 0.1668, 0.227, 0.8398], ["O", 0.7829, 0.0322, 0.8312], ["O", 0.2147, 0.2448, 0.7794], ["O", 0.3815, 0.8799, 0.99], ["O", 0.692, 0.7196, 0.8823], ["O", 0.1129, 0.6211, 0.424], ["O", 0.7652, 0.9654, 0.9494], ["O", 0.5229, 0.0528, 0.6968], ["In", 0.1911, 0.726, 0.5263], ["In", 0.4838, 0.7355, 0.7742], ["In", 0.1097, 0.1419, 0.5077], ["In", 0.4806, 0.1879, 0.7456], ["In", 0.3318, 0.9678, 0.5781], ["O", 0.2614, 0.753, 0.6839], ["O", 0.3409, 0.6053, 0.7478], ["O", 0.4388, 0.2272, 0.9501], ["O", 0.7593, 0.2693, 0.4574], ["In", 0.5331, 0.615, 0.8609], ["O", 0.6863, 0.2633, 0.8492], ["In", 0.6292, 0.9352, 0.5541], ["O", 0.8247, 0.2302, 0.9218], ["O", 0.4519, 0.9439, 0.442], ["In", 0.526, 0.3125, 0.5636]]}, "definitions": "The barrier for holes is the channel's valence edge less the insulator's, and that for electrons is the insulator's conduction edge less the channel's. By our own rule, the glass's valence edge passes over one filled level for every 20 anions, which in oxides usually puts it 0.2 to 0.7 eV under the highest, and with nitrogen can put it further. Its conduction edge passes over up to as many empty levels that are spread over fewer than ten atoms.", "notes_on_the_results": {"why_null": "Most of this design's stacks have no gap, so charge can cross their interfaces and pin the line-up. The mean barriers are left null, as are those of each stack with no gap."}, "run_times": ["r²SCAN and HSE06 on the channel's crystal in our DFT code (8 atoms): 26 s on 16 vCPUs (Intel Xeon).", "melt, quench and vibrations of the glass with PET-MAD, 6 runs (115 atoms): 1,498 to 3,510 s each on 4 vCPUs (AMD EPYC, Intel Xeon).", "r²SCAN relaxation of the glass in our DFT code, 6 runs (115 atoms): 99 to 531 s each on 16 vCPUs (AMD EPYC, Intel Xeon).", "levels of the glass in our DFT code, once with HSE06 and twice with dielectric-dependent PBE0, 6 runs (115 atoms): 359 to 813 s each on 16 vCPUs (AMD EPYC, Intel Xeon).", "melt and quench of the insulator on the channel with PET-MAD, 10 runs (234 atoms): 618 to 1,409 s each on 16 vCPUs (AMD EPYC, Intel Xeon).", "r²SCAN relaxation of the stack in our DFT code, 10 runs (234 atoms): 127 to 405 s each on 16 vCPUs (AMD EPYC, Intel Xeon)."]}